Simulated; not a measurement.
{"title": "A matched pair for the selective deposition of HfO₂: HfCl₄, with no inhibitor, on Cu(111) and on ZrO₂", "precursor": "HfCl₄ [hafnium tetrachloride]", "series": ["Selective deposition: each precursor, with no inhibitor, on two surfaces. The first is bare Cu(111), and the second is hydroxylated monoclinic ZrO₂(-111), with 4.5 bridging OH per nm²", "Selective deposition: HfCl₄ [hafnium tetrachloride], with no inhibitor, on two surfaces. The first is bare Cu(111), and the second is each member in turn"], "method": "Plane-wave PAW DFT, on periodic slabs. Learned potentials quenched any glass and proposed the poses and paths, and r²SCAN+rVV10 refined the lowest, so it gives the structures, bond lengths and charges. The other functionals' energies are single points on those structures, with hybrids only where the slab has a gap. A lower pose or path may exist, and only a few sorts of first reaction were searched.", "known_errors": "Such calculations failed our test of whether they predict a measured selectivity. A kinetic rule, which we fixed beforehand, turned their energies into a call of growth on one surface, on the other, or with no selectivity. It was right for 22 of 50 published cases (44%), where always saying “no selectivity” is right for 25. Of the 25 selective cases it got 6 and had 3 backwards, and it called 9 of the other 25 selective. Where all the functionals agreed it was right for 19 of 38. On 24 further cases it got 11, as does that same guess. This tests the slabs, the energies and that rule together, and says nothing of any one energy's accuracy. The simpler comparisons of rates that are given here weren't tested themselves, and neither they nor the methods' agreement should be read as a forecast of whether or where a film grows. Each surface is one small, ideal patch, which is taken to stay as it is. A rate is that of the most reactive site that was found, however scarce, so a face with few such sites can seem as reactive as one with many. Steps, grain boundaries, dirt, later reactions, the precursor's decomposition in the gas and the growth of nuclei are left out, so a ratio of first steps' rates isn't a film's selectivity. This method's transition states missed our check against measurements: r²SCAN+rVV10 put 18 of 19, mostly of small molecules on silicon and metals, lower against the gas than experiments do, and was off by 0.38 eV on average (76% of their mean size, or 3.7 decades in a rate at 250 °C), and rev-vdW-DF2 by 0.30 eV (59%). A second check judged r²SCAN+rVV10's mean errors by pass marks that we fixed beforehand. Its measurements are mostly of small molecules, and its desorptions mostly of weakly bound ones, near 200 K. The 55 free-energy barriers to desorption from metals were 22% off, mostly too high, which passes, but is no better than guessing one value for all (rev-vdW-DF2 was 30% off, mostly too low, and misses). Without Au and Ag r²SCAN+rVV10's error is 32%, which would miss. The 31 on bare oxides and graphite were 18% off, which passes (rev-vdW-DF2 was 29% off, and misses). The 20 prefactors of desorption were 1.5 decades off, mostly too high, which only just passes, but is no better than guessing one value for all. The 16 free-energy barriers to a first reaction on metals were 26% off, mostly too low, which misses (rev-vdW-DF2 was 26% off, mostly too low, and misses). The 14 free-energy barriers to a layer's decomposition on metals were 51% off, mostly too high, which misses, and is no better than guessing one value for all (rev-vdW-DF2 was 50% off, and misses). The worst was four times too high, in a perfect layer that left its fragments no free site, and 3 more layers gave no value. The 10 chances that a precursor reacts at a collision were 4.2 decades off, too high in 8, which misses, and is no better than guessing one value for all (rev-vdW-DF2 was 4.0 decades off, too high in 8, and misses). About half of those references are our estimates from the dose that saturates a face, whereas the calculation is for its best site. The 12 chances that H₂ or CH₄ reacts at a collision with a metal were 1.6 decades off, too high in 12, which passes (rev-vdW-DF2 was 1.0 decades off, too high in 10, and passes). The 43 full layers' densities were 27% off, which misses. On metals the outcome was right for 42 of 43 molecules that react on heating, and 18 of 27 that leave whole, which misses. Another 5 of its slowest cases hadn't ended. No rate was checked for a precursor of Mo, Ru or Hf, on a native oxide, or for any precursor on a layer.", "definitions": "Energies are electronic ones, in eV, with no zero-point term. A binding energy, a top and a reaction energy count from the surface and the molecule apart, and are negative where they lie lower. A reaction's top is its highest saddle, or what stands in for one, and its products may lie higher still. Its barrier is that top above the whole molecule's bound state, as it's given. No barrier was searched between that state and the gas or a path's start, so the desorption barrier is taken as the binding's size. A reaction's values are those of the site where its path was followed, and its product may lie lower at another. A table of the fastest reaction's rates takes each method's own fastest at each temperature. A star marks what is bound to the surface, and ·H a molecule or ligand that has taken up a hydrogen.", "rates": {"about": "Rates are by transition-state theory, from each named method's energies on r²SCAN+rVV10's structures, with a value for each temperature. The spread is the range of the methods' logarithms. rev-vdW-DF2 and optB88-vdW are close kin, so their agreement shows little. Gases are ideal, with their translation, rigid rotation, symmetry number and spin. Calculated vibrations are r²SCAN+rVV10's harmonic ones, of the whole molecule and of the surface's light atoms that it engages. A small imaginary one counts as real, and any under 50 cm⁻¹ is raised to that. Estimated vibrations come from a rule of ours, which turns a gas's rigid motions into soft vibrations and is fitted to calculated ones, so their prefactors are only typical ones. On 919 calculated states, most of them outside that fit, it misses the free energy's thermal part by 12% on average (about 13-fold in a rate at 280 °C), and by far more with bulky ligands, so it's shifted to match a like calculated state where there is one. Every site is taken to cover 0.2 nm², to match the calculated one, to ignore its neighbours and to trap each molecule that strikes it while it's empty. Desorption follows from that by detailed balance. “At once” marks a constant over kT/h, about 10¹³ s⁻¹, where this theory fails and no spread is given. A reaction's rate is how fast an unreacted site is converted for good, if that were its only reaction. A product can fall back until its by-product leaves, or until a further step uses it up, which is assumed to take a second. Only the time that a site spends unreacted is counted, so a rate can exceed that step's. The rate includes the wait for a molecule, so it can't exceed the collisions, and methods that all reach that limit may still differ on the barrier. Tunnelling, other conformers and a weakly bound molecule's free gliding are left out, so the spread isn't the whole error. These are single steps on an ideal face, and not rates of growth.", "celsius": [150, 250, 350], "pressures_Pa": {"precursor": 10}}, "surfaces": {"Cu(111)": {"is": "bare Cu(111)", "work_function_eV": {"r²SCAN+rVV10": 4.93}}, "ZrO₂": {"is": "hydroxylated monoclinic ZrO₂(-111), with 4.5 bridging OH per nm²", "note": "Every OH bridges two Zr, whereas half of those on the like face of HfO₂ are terminal, so the two differ in their sites as well as their cation.", "slab's_band_edges_from_the_vacuum_eV": {"r²SCAN+rVV10": {"highest_filled": -6.52, "lowest_empty": -2.09}, "HSE06-D3(BJ)": {"highest_filled": -7.22, "lowest_empty": -1.67}}}}, "precursor_on_the_clean_surfaces": {"Cu(111)": {"cell": "0.88 nm², 64 atoms before the gas, 4×4 k-points and 510 eV", "whole_molecule": {"held_by": "4 bonds between its Hf and the face's Cu and 3 bonds between its Cl and the face's Cu", "shortest_distances_Å": {"its Hf to the face's Cu": 2.51, "its Cl to the face's Cu": 2.43}, "its_most_stretched_bond": "Hf–Cl, by 8%", "bader_charge_of_the_bound_molecule_e": -0.3, "binding_energy_eV": {"r²SCAN+rVV10": -1.24, "rev-vdW-DF2": -0.72, "optB88-vdW": -0.78, "spread": "0.52 eV (42%)"}, "vibrations": "calculated", "desorption": {"log10_prefactor_per_second_at_250_C": 16.5, "log10_rate_constant_per_second": {"r²SCAN+rVV10": [3.0, 5.6, 7.4], "rev-vdW-DF2": [9.2, 10.6, 11.6], "optB88-vdW": [8.5, 10.1, 11.1], "spread": [6.2, 5.0, 4.2]}}}, "fastest_reaction_by_r²SCAN+rVV10_at_250_C": {"equation": "HfCl₄ → HfCl₃* + Cl*", "doubts": ["Some of these results are doubtful; see the notes after them."], "sort": "scission of its Hf–Cl bond", "lengths_at_its_top_Å": {"Hf–Cl, parting": 2.95}, "bader_charge_of_the_gas's_atoms_at_its_end_e": -0.21, "barrier_eV": {"r²SCAN+rVV10": 0.13, "rev-vdW-DF2": 0.08, "optB88-vdW": 0.08, "spread": "0.05 eV (38%)"}, "top_eV": {"r²SCAN+rVV10": -1.11, "rev-vdW-DF2": -0.64, "optB88-vdW": -0.7, "spread": "0.47 eV (42%)"}, "vibrations": "calculated", "log10_prefactor_per_second_at_250_C": 12.8, "notes_on_the_results": {"doubts": ["By r²SCAN+rVV10 at 250 °C its product mostly falls back, so its rate rests on the assumed further step, and would be higher if that is quicker, as when its parts move apart on the metal or one of them desorbs."]}}, "log10_rate_of_the_fastest_reaction_per_site_per_second": {"r²SCAN+rVV10": [0.0, -1.4, -3.1], "rev-vdW-DF2": [-4.6, -6.1, -7.0], "optB88-vdW": [-3.9, -5.5, -6.5], "spread": [4.6, 4.7, 3.9]}}, "ZrO₂": {"cell": "1.33 nm², 126 atoms before the gas, 1×1 k-points and 540 eV", "doubts": ["Some of these results are doubtful; see the notes after them."], "whole_molecule": {"held_by": "2 bonds between its Hf and the face's O, 2 bonds between its Cl and the face's Zr and 1 hydrogen bond between its Cl and the face's H", "shortest_distances_Å": {"its Hf to the face's O": 2.09, "its Cl to the face's Zr": 2.78, "its Cl to the face's H": 2.09}, "its_most_stretched_bond": "Hf–Cl, by 11%", "bader_charge_of_the_bound_molecule_e": -0.18, "binding_energy_eV": {"r²SCAN+rVV10": -3.46, "rev-vdW-DF2": -2.94, "optB88-vdW": -3.14, "HSE06-D3(BJ)": -3.88, "ωB97M-V": -3.7, "spread": "0.94 eV (27%)"}, "vibrations": "calculated", "desorption": {"log10_prefactor_per_second_at_250_C": 17.4, "log10_rate_constant_per_second": {"r²SCAN+rVV10": [-22.8, -15.1, -9.9], "rev-vdW-DF2": [-16.5, -10.0, -5.6], "optB88-vdW": [-18.9, -12.0, -7.3], "HSE06-D3(BJ)": [-27.7, -19.1, -13.2], "ωB97M-V": [-25.6, -17.3, -11.8], "spread": [11.2, 9.1, 7.6]}}}, "fastest_reaction_by_r²SCAN+rVV10_at_250_C": {"equation": "O–H* + HfCl₄ → O–HfCl₃* + HCl", "doubts": ["Some of these results are doubtful; see the notes after them."], "sort": "exchange of its Cl with the face's O–H", "lengths_at_its_top_Å": {"O–H, parting": 1.11, "H–Cl, forming": 1.68, "Hf–O, forming": 1.95}, "barrier_eV": {"r²SCAN+rVV10": 1.1, "rev-vdW-DF2": 0.98, "optB88-vdW": 1.03, "HSE06-D3(BJ)": 1.07, "ωB97M-V": 1.29, "spread": "0.31 eV (28%)"}, "top_eV": {"r²SCAN+rVV10": -2.36, "rev-vdW-DF2": -1.96, "optB88-vdW": -2.11, "HSE06-D3(BJ)": -2.81, "ωB97M-V": -2.41, "spread": "0.85 eV (36%)"}, "reaction_energy_with_the_by_product_in_the_gas_eV": {"r²SCAN+rVV10": -1.85, "rev-vdW-DF2": -1.54, "optB88-vdW": -1.66, "HSE06-D3(BJ)": -2.25, "ωB97M-V": -2.0, "spread": "0.71 eV (38%)"}, "desorption_barrier_of_the_by_product_eV": {"r²SCAN+rVV10": 0.56, "rev-vdW-DF2": 0.51, "optB88-vdW": 0.56, "HSE06-D3(BJ)": 0.61, "ωB97M-V": 0.51, "spread": "0.10 eV (18%)"}, "vibrations": "calculated and estimated", "log10_prefactor_per_second_at_250_C": 13.2, "notes_on_the_results": {"doubts": ["A stretch of its way has no located saddle, and a higher one may lie there.", "Its top has no imaginary vibration among the atoms that were moved, so it's very flat, or needs more of the face to move.", "One of its bonds parts where no saddle was located, so its saddle is that of another stage.", "Its saddle is very loose, or another motion's."]}}, "log10_rate_of_the_fastest_reaction_per_site_per_second": {"r²SCAN+rVV10": [-1.7, 1.6, 3.6], "rev-vdW-DF2": [0.8, 3.3, 4.0], "optB88-vdW": [-0.1, 2.8, 4.0], "HSE06-D3(BJ)": [-1.8, 1.5, 3.6], "ωB97M-V": [-2.9, 0.4, 2.6], "spread": [3.7, 2.9, 1.4]}, "other_reactions": [{"equation": "HfCl₄ → HfCl₃* + Cl*", "doubts": ["Some of these results are doubtful; see the notes after them."], "r²SCAN+rVV10": {"top_eV": -2.12}, "notes_on_the_results": {"doubts": ["At 250 °C its product mostly falls back.", "Its product is only a shoulder just past the saddle, and no settled form of it was found.", "Its top has no imaginary vibration among the atoms that were moved, so it's very flat, or needs more of the face to move.", "Its saddle is very loose, or another motion's."]}}], "notes_on_the_results": {"doubts": ["The face has rearranged under the bound molecule, in that 1 of its Zr–O bonds parted. The binding includes that, and no barrier to it was searched for."]}}}, "comparison": {"about": "These are calculated steps on ideal slabs, and no forecast of whether or where a film grows, even where the methods agree. A rule that we built on such steps called 22 of 50 published cases of selective deposition rightly (44%), where always saying “no selectivity” gets 25. What follows comes from the same states as the rates above. The precursor's uptake is how often an empty site gains it for at least a second. Where the bound molecule stays that long, every collision is assumed to count, less any that a calculated saddle before that state turns back. Otherwise it's the collisions times the chance of its likeliest reaction that leaves its central atom there. It has a range where a product can fall back or carry that atom off, or where the whole molecule, if it ignored its neighbours, would fill most sites but leaves within a second, as the further step that uses that state up takes a second or no time. Where r²SCAN+rVV10 has a by-product leave within that second, its calculated exit is the further step, and gives no range.", "log10_of_the_precursor's_uptake_on_Cu(111)_over_that_on_ZrO₂": {"r²SCAN+rVV10": ["-3.0 to 0.0", "-5.5 to 0.0", "-7.2 to 0.0"], "rev-vdW-DF2": ["-8.8 to 0.0", "-10.2 to 0.0", "-11.1 to -0.1"], "optB88-vdW": ["-8.1 to 0.0", "-9.6 to 0.0", "-10.6 to 0.0"], "spread": [5.8, 4.7, 3.9]}, "at_250_C": "By r²SCAN+rVV10, on Cu(111) the precursor is taken up by reacting (HfCl₄ → HfCl₃* + Cl*), at about 10^-1 s⁻¹, or at about 10^4 s⁻¹ if that product, which can fall back, is used up at once. On ZrO₂ the precursor binds by 3.5 eV and stays, and is assumed to be taken up at every collision, which is an upper limit, as any barrier on its way in is left out. On ZrO₂ the face has to rearrange to reach its bound state. Its calculated uptake is left undecided between the two by all 3 methods."}, "run_times": {"about": "Measured hours of all the calculations that this pair draws on, most of which other records share. A card is a GPU.", "programs": ["dft", "dft", "PET-MAD-S 1.6.0", "simple-dftd3 1.7"], "r²SCAN+rVV10": {"core_hours": 114.39, "card_hours": 0.19}, "rev-vdW-DF2": {"core_hours": 12.97}, "optB88-vdW": {"core_hours": 12.4}, "HSE06-D3(BJ)": {"core_hours": 0.13, "card_hours": 0.08}, "ωB97M-V": {"core_hours": 0.26, "card_hours": 0.22}, "searches, and other runs": {"core_hours": 75.66, "card_hours": 0.07}}}